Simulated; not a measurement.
{"material": "Eu on CdSe(0001)", "family": "semiconductors under one contact", "design": {"semiconductor": "CdSe", "face": "(0001)", "contact": "Eu"}, "name": "Eu on CdSe(0001)", "semiconductor": "CdSe", "semiconductor_face": "(0001)", "contact": "Eu", "contact_structure": "bcc", "contact_space_group": "Im-3m", "spin": "collinear, started from parallel moments", "terminating_element": null, "segregated_element": null, "method": "Periodic cells of alternating semiconductor and contact, each with two interfaces and its own orientation of the contact, which takes the strain. The learned potential PET-MAD chose each cell's endings and arrangement. Our DFT code then relaxed all but the semiconductor's middle in r²SCAN (PAW, 480 eV). A barrier joins r²SCAN's Fermi level to the bulk's HSE06 band edges through the electrostatic potential in that middle, with spin–orbit coupling in the valence edge. It is the named face's, and the interface energy is the mean of that face's and the opposite one's. The interface energy is against the bulk semiconductor and the strained contact, whose strain energy is r²SCAN's, at the chemical potentials given, which are in the middle of any range that is left free, and against the pure element for any added atoms. What any stress in that crystal adds to their difference is taken out. The comparison with measurements doesn't test that strain energy. The interface energy with no reservoir has each cell at the potentials that favour it least, of those that the two crystals allow. A relaxation has settled once its forces are under 0.12 eV/Å and the next step promises under 0.03 eV, or once they are under 0.35 eV/Å and two steps have gained under 0.03 eV.", "check_against_measurements": {"summary": "The calculated electron barriers were compared with 84 published values, for cleanly laid metals and a few silicides on 16 semiconductors, and their difference between two semiconductors under one contact was 0.42 eV off (root mean square), or 0.38 eV without two partly finished cases. Diamond, SiC, GaN and ZnO were then set aside, as their barriers had been 0.6 to 1.2 eV off in separate checks of changing the contact, and on the other eleven it was 0.30 eV off, against 0.58 eV for predicting none, with barriers that were 0.16 eV too low on average, and nearly 0.4 eV on ZnS, ZnTe and CdTe. The difference between two contacts on one III–V crystal was worse than predicting none, and so was that between two nitrides or other such compounds on Si or Ge. On Ge, counting a later comparison, six of the seven contacts that were calculated under 0.35 eV measure 0.49 to 0.60. The ordered alloys, InAs, GaSb, AlSb, AlP, BP, BAs, BeTe, CdSe, the polar faces of CdS, compound contacts on any of these but Si and Ge, hole barriers, interface energies and the effect of changing the face are unchecked.", "properties": {"electron barrier": {"bar": "missed, with an error in a change of 0.42 eV, against a bar of 0.40 and 1.50 for predicting no change, once two partly finished cases are counted", "least_change_taken_as_resolved": "0.45 eV"}}, "failed": {"a barrier's change between two contacts on one III–V crystal": "an error in a change of 0.22 eV, against a bar of 0.40 and 0.17 for predicting no change", "a barrier's change between two nitrides or other such compounds on Si or Ge": "an error in a change of 0.36 eV, against a bar of 0.40 and 0.26 for predicting no change"}}, "notes": ["on this polar face the barrier is rough, as the potential's slope in the semiconductor's middle is followed in a straight line to the face", "every interface is clean and at 0 K; the search lets the outer 3 to 4 Å of each crystal mix, which for a reactive metal can take up most or all of the contact, as that may be only 11 Å thick", "the search is short and can miss the lowest arrangement, and the barriers have no image lowering or band bending", "the k-mesh is shifted to leave out the zone's centre, so states at a band's very edge aren't sampled; a negative barrier means that the Fermi level lies in the band, and its size is rough", "VASP supplied the band edges' small steps from the k-mesh to the true extrema, and the spin–orbit shift", "the learned potential was given Sr in place of Eu", "the search could add or remove outer atoms, so the element that meets the contact needn't be the one that usually ends this face"], "caution": "Some of these results are doubtful; see the notes after them.", "electron_barrier_eV": null, "hole_barrier_eV": null, "hse06_band_gap_eV": 1.41, "interface_energy_J_per_m2": -3.99, "interface_energy_with_no_reservoir_J_per_m2": -3.31, "values_are": "means over the cells", "cells_without_a_result": 0, "barrier_standard_error_eV": null, "barrier_standard_error_is": null, "chemical_potentials_against_the_elements_eV": {"Cd": -0.76, "Se": -0.76, "Eu": 0.0}, "cells": [{"contact_face": "(211)", "contact_strains_percent": [3.6, -2.3], "area_angstrom2": 49.1, "formula": "Cd21Eu14Se27", "electron_barrier_eV": null, "hole_barrier_eV": null, "interface_energy_J_per_m2": -4.22, "rough_electron_barrier_at_the_opposite_face_eV": null, "depth_of_the_deepest_atom_whose_bonding_differs_from_the_bulks_angstrom": 4.2, "k_mesh": [4, 4, 1], "largest_force_eV_per_angstrom": 0.066, "relaxation_settled": true, "thickest_mixed_layer_angstrom": 6.2, "contact_atoms": 14, "contact_atoms_over_3.6_angstrom_from_the_semiconductors": 0, "structure_from_the_learned_potential": {"lattice_angstrom": [[0.0, 7.528, 0.0], [-6.519, -3.764, 0.0], [-2.664, 0.446, 39.736]], "species": ["Se", "Se", "Eu", "Eu", "Eu", "Se", "Se", "Cd", "Eu", "Cd", "Eu", "Cd", "Se", "Se", "Se", "Cd", "Cd", "Cd", "Se", "Se", "Se", "Cd", "Cd", "Cd", "Se", "Se", "Se", "Cd", "Cd", "Cd", "Se", "Se", "Se", "Cd", "Cd", "Cd", "Se", "Se", "Se", "Cd", "Cd", "Cd", "Se", "Se", "Se", "Cd", "Cd", "Cd", "Se", "Se", "Eu", "Se", "Eu", "Eu", "Se", "Se", "Eu", "Eu", "Eu", "Eu", "Eu", "Eu"], "cartesian_positions_angstrom": [[-1.61, 1.076, -18.594], [-3.934, 4.449, -17.54], [-6.285, -1.242, -16.297], [-1.874, -1.089, -16.356], [-3.931, 2.977, -14.69], [-4.108, -0.146, -14.508], [-0.214, 0.401, -14.235], [-0.952, 4.563, -13.655], [-5.674, -1.554, -12.004], [-5.467, 1.989, -11.837], [-2.249, -0.096, -12.004], [-2.919, 3.694, -11.728], [-0.052, 0.074, -9.588], [-4.316, -0.043, -9.522], [-2.129, 3.756, -9.148], [-6.452, -1.281, -8.338], [-2.155, 6.302, -8.356], [-4.379, 2.5, -8.408], [-6.519, -1.255, -5.757], [-2.173, 6.273, -5.757], [-4.346, 2.509, -5.757], [-4.346, 0.0, -4.877], [0.0, 0.0, -4.877], [-2.173, 3.764, -4.877], [-4.346, 0.0, -2.212], [0.0, 0.0, -2.212], [-2.173, 3.764, -2.212], [-6.519, -1.255, -1.332], [-2.173, 6.273, -1.332], [-4.346, 2.509, -1.332], [-6.519, -1.255, 1.332], [-2.173, 6.273, 1.332], [-4.346, 2.509, 1.332], [-4.346, 0.0, 2.212], [0.0, 0.0, 2.212], [-2.173, 3.764, 2.212], [-4.346, 0.0, 4.877], [0.0, 0.0, 4.877], [-2.173, 3.764, 4.877], [-6.519, -1.255, 5.757], [-2.173, 6.273, 5.757], [-4.346, 2.509, 5.757], [-6.574, -1.119, 8.376], [-2.055, 6.154, 8.408], [-4.27, 2.567, 8.623], [-4.243, -0.118, 9.063], [-0.063, 0.17, 9.179], [-2.067, 3.795, 9.686], [-4.327, -0.555, 11.655], [-0.294, 0.43, 11.777], [-4.689, 2.28, 11.733], [-2.182, 3.521, 12.553], [-2.054, 6.344, 13.312], [-6.1, -1.235, 13.777], [-5.923, 1.758, 15.045], [-3.828, -1.547, 15.935], [-3.237, 3.122, 15.506], [-1.178, 6.863, 17.064], [-4.997, 0.522, 17.88], [-1.616, 2.077, 19.699], [-4.466, 4.445, 19.84], [-7.263, 2.123, 21.117]]}, "structure_relaxed_in_r2scan": {"lattice_angstrom": [[0.0, 7.528, 0.0], [-6.519, -3.764, 0.0], [-2.67, 0.679, 38.753]], "species": ["Se", "Se", "Eu", "Eu", "Eu", "Se", "Se", "Cd", "Eu", "Cd", "Eu", "Cd", "Se", "Se", "Se", "Cd", "Cd", "Cd", "Se", "Se", "Se", "Cd", "Cd", "Cd", "Se", "Se", "Se", "Cd", "Cd", "Cd", "Se", "Se", "Se", "Cd", "Cd", "Cd", "Se", "Se", "Se", "Cd", "Cd", "Cd", "Se", "Se", "Se", "Cd", "Cd", "Cd", "Se", "Se", "Eu", "Se", "Eu", "Eu", "Se", "Se", "Eu", "Eu", "Eu", "Eu", "Eu", "Eu"], "cartesian_positions_angstrom": [[-1.587, 1.181, -18.253], [-3.921, 4.348, -17.26], [-6.308, -1.27, -16.137], [-1.92, -1.114, -16.34], [-3.952, 2.974, -14.6], [-4.102, -0.044, -14.575], [-0.195, 0.319, -14.177], [-1.031, 4.62, -13.628], [-5.723, -1.435, -12.096], [-5.451, 1.976, -11.815], [-2.289, -0.029, -12.031], [-3.086, 3.896, -11.723], [-0.023, 0.043, -9.608], [-4.299, -0.06, -9.51], [-2.1, 3.735, -9.184], [-6.432, -1.32, -8.38], [-2.125, 6.276, -8.404], [-4.35, 2.481, -8.456], [-6.519, -1.255, -5.757], [-2.173, 6.273, -5.757], [-4.346, 2.509, -5.757], [-4.346, 0.0, -4.877], [0.0, 0.0, -4.877], [-2.173, 3.764, -4.877], [-4.346, 0.0, -2.212], [0.0, 0.0, -2.212], [-2.173, 3.764, -2.212], [-6.519, -1.255, -1.332], [-2.173, 6.273, -1.332], [-4.346, 2.509, -1.332], [-6.519, -1.255, 1.332], [-2.173, 6.273, 1.332], [-4.346, 2.509, 1.332], [-4.346, 0.0, 2.212], [0.0, 0.0, 2.212], [-2.173, 3.764, 2.212], [-4.346, 0.0, 4.877], [0.0, 0.0, 4.877], [-2.173, 3.764, 4.877], [-6.519, -1.255, 5.757], [-2.173, 6.273, 5.757], [-4.346, 2.509, 5.757], [-6.583, -1.158, 8.38], [-2.095, 6.142, 8.403], [-4.303, 2.526, 8.639], [-4.273, -0.154, 9.186], [-0.092, 0.13, 9.244], [-2.082, 3.772, 9.702], [-4.325, -0.514, 11.78], [-0.314, 0.403, 11.829], [-4.659, 2.32, 11.788], [-2.154, 3.609, 12.485], [-2.056, 6.366, 13.438], [-6.163, -1.245, 13.854], [-5.903, 1.705, 14.922], [-3.887, -1.756, 15.985], [-3.206, 2.962, 15.392], [-1.202, 6.747, 16.913], [-4.897, 0.57, 17.741], [-1.548, 2.178, 19.087], [-4.402, 4.579, 19.061], [-7.273, 2.2, 20.582]]}}, {"contact_face": "(110)", "contact_strains_percent": [-0.3, -2.3], "area_angstrom2": 81.8, "formula": "Cd35Eu28Se43", "electron_barrier_eV": null, "hole_barrier_eV": null, "interface_energy_J_per_m2": -3.75, "rough_electron_barrier_at_the_opposite_face_eV": null, "depth_of_the_deepest_atom_whose_bonding_differs_from_the_bulks_angstrom": 4.2, "k_mesh": [4, 4, 1], "largest_force_eV_per_angstrom": 0.086, "relaxation_settled": true, "thickest_mixed_layer_angstrom": 7.7, "contact_atoms": 28, "contact_atoms_over_3.6_angstrom_from_the_semiconductors": 4, "structure_from_the_learned_potential": {"lattice_angstrom": [[0.0, 7.528, 0.0], [-10.865, -3.764, 0.0], [-1.661, 6.166, 42.611]], "species": ["Se", "Se", "Se", "Se", "Cd", "Cd", "Eu", "Eu", "Eu", "Cd", "Se", "Cd", "Se", "Se", "Cd", "Eu", "Eu", "Se", "Se", "Se", "Se", "Se", "Cd", "Cd", "Cd", "Cd", "Cd", "Se", "Se", "Se", "Se", "Se", "Cd", "Cd", "Cd", "Cd", "Cd", "Se", "Se", "Se", "Se", "Se", "Cd", "Cd", "Cd", "Cd", "Cd", "Se", "Se", "Se", "Se", "Se", "Cd", "Cd", "Cd", "Cd", "Cd", "Se", "Se", "Se", "Se", "Se", "Cd", "Cd", "Cd", "Cd", "Cd", "Se", "Se", "Se", "Se", "Se", "Cd", "Cd", "Cd", "Cd", "Cd", "Se", "Eu", "Se", "Eu", "Se", "Se", "Eu", "Eu", "Eu", "Se", "Se", "Eu", "Eu", "Eu", "Eu", "Eu", "Eu", "Eu", "Eu", "Eu", "Eu", "Eu", "Eu", "Eu", "Eu", "Eu", "Eu", "Eu", "Eu"], "cartesian_positions_angstrom": [[-5.01, 1.899, -16.802], [-4.913, 5.633, -16.852], [-1.26, 1.261, -15.547], [-8.286, 2.614, -19.282], [-0.484, 6.014, -15.663], [-9.53, -0.121, -15.844], [-6.632, 3.799, -14.746], [-3.971, -0.017, -14.514], [-1.286, 2.587, -12.144], [-9.278, 1.659, -13.636], [-1.898, 5.524, -13.239], [-8.995, -1.144, -13.131], [-4.345, 2.548, -12.998], [-6.282, -1.238, -13.052], [-9.323, -3.652, -11.934], [-4.279, 5.023, -11.214], [-6.542, 1.208, -11.261], [-6.516, 3.737, -9.413], [-4.372, -0.033, -9.373], [-2.147, 3.742, -9.374], [-8.7, 0.037, -9.434], [-10.886, -3.681, -9.533], [-10.775, -1.28, -8.36], [-6.615, -1.253, -8.349], [-8.798, 2.52, -8.38], [-2.07, 6.308, -8.382], [-4.322, 2.491, -8.345], [-10.865, -1.255, -5.757], [-6.519, -1.255, -5.757], [-8.692, 2.509, -5.757], [-2.173, 6.273, -5.757], [-4.346, 2.509, -5.757], [-8.692, 0.0, -4.877], [-4.346, 0.0, -4.877], [-6.519, 3.764, -4.877], [0.0, 0.0, -4.877], [-2.173, 3.764, -4.877], [-8.692, 0.0, -2.212], [-4.346, 0.0, -2.212], [-6.519, 3.764, -2.212], [0.0, 0.0, -2.212], [-2.173, 3.764, -2.212], [-10.865, -1.255, -1.332], [-6.519, -1.255, -1.332], [-8.692, 2.509, -1.332], [-2.173, 6.273, -1.332], [-4.346, 2.509, -1.332], [-10.865, -1.255, 1.332], [-6.519, -1.255, 1.332], [-8.692, 2.509, 1.332], [-2.173, 6.273, 1.332], [-4.346, 2.509, 1.332], [-8.692, 0.0, 2.212], [-4.346, 0.0, 2.212], [-6.519, 3.764, 2.212], [0.0, 0.0, 2.212], [-2.173, 3.764, 2.212], [-8.692, 0.0, 4.877], [-4.346, 0.0, 4.877], [-6.519, 3.764, 4.877], [0.0, 0.0, 4.877], [-2.173, 3.764, 4.877], [-10.865, -1.255, 5.757], [-6.519, -1.255, 5.757], [-8.692, 2.509, 5.757], [-2.173, 6.273, 5.757], [-4.346, 2.509, 5.757], [-10.684, -1.03, 8.353], [-6.311, -1.315, 8.478], [-8.814, 2.477, 8.558], [-2.412, 6.41, 8.316], [-4.196, 2.431, 8.56], [-0.299, 0.241, 8.81], [-2.046, 3.951, 9.029], [-8.404, -0.165, 9.421], [-6.463, 3.677, 9.127], [-4.132, -0.82, 10.492], [-1.037, 0.671, 11.418], [-3.743, 2.214, 11.615], [-1.674, 4.379, 11.737], [-9.745, 2.456, 11.501], [-8.57, -0.19, 12.254], [-6.655, 3.107, 11.925], [-6.175, -1.727, 12.865], [-0.196, 2.489, 13.536], [-2.214, 6.53, 13.596], [-3.09, 1.603, 14.836], [-10.037, 3.553, 14.888], [-8.241, -2.102, 16.792], [-4.641, -0.168, 16.889], [-1.226, 1.407, 17.469], [-7.478, 1.77, 14.485], [-4.292, 3.721, 16.5], [0.127, 5.297, 17.06], [-6.391, 5.587, 20.582], [-3.608, 8.812, 20.856], [-10.405, 3.518, 21.213], [-7.115, 1.995, 18.982], [-2.691, 5.022, 19.928], [-9.96, -0.321, 20.652], [-4.53, 6.286, 24.466], [-0.665, 6.936, 25.149], [-8.626, 6.202, 24.606], [-4.553, 2.37, 27.026], [-1.621, 3.221, 23.779], [-6.978, 2.337, 23.434]]}, "structure_relaxed_in_r2scan": {"lattice_angstrom": [[0.0, 7.528, 0.0], [-10.865, -3.764, 0.0], [-1.525, 6.174, 41.487]], "species": ["Se", "Se", "Se", "Se", "Cd", "Cd", "Eu", "Eu", "Eu", "Cd", "Se", "Cd", "Se", "Se", "Cd", "Eu", "Eu", "Se", "Se", "Se", "Se", "Se", "Cd", "Cd", "Cd", "Cd", "Cd", "Se", "Se", "Se", "Se", "Se", "Cd", "Cd", "Cd", "Cd", "Cd", "Se", "Se", "Se", "Se", "Se", "Cd", "Cd", "Cd", "Cd", "Cd", "Se", "Se", "Se", "Se", "Se", "Cd", "Cd", "Cd", "Cd", "Cd", "Se", "Se", "Se", "Se", "Se", "Cd", "Cd", "Cd", "Cd", "Cd", "Se", "Se", "Se", "Se", "Se", "Cd", "Cd", "Cd", "Cd", "Cd", "Se", "Eu", "Se", "Eu", "Se", "Se", "Eu", "Eu", "Eu", "Se", "Se", "Eu", "Eu", "Eu", "Eu", "Eu", "Eu", "Eu", "Eu", "Eu", "Eu", "Eu", "Eu", "Eu", "Eu", "Eu", "Eu", "Eu", "Eu"], "cartesian_positions_angstrom": [[-5.126, 1.88, -16.542], [-4.878, 5.678, -16.741], [-1.327, 1.32, -15.242], [-8.416, 2.504, -18.889], [-0.647, 6.002, -15.538], [-9.774, -0.166, -15.636], [-6.615, 3.946, -14.668], [-4.005, -0.023, -14.391], [-1.314, 2.592, -12.251], [-9.094, 1.871, -13.77], [-2.006, 5.478, -13.15], [-8.997, -0.825, -12.891], [-4.416, 2.555, -12.914], [-6.246, -1.201, -12.9], [-9.206, -3.464, -12.062], [-4.271, 4.993, -11.19], [-6.579, 1.272, -11.262], [-6.474, 3.721, -9.357], [-4.36, -0.047, -9.377], [-2.124, 3.718, -9.384], [-8.684, 0.022, -9.424], [-10.854, -3.723, -9.532], [-10.778, -1.327, -8.404], [-6.582, -1.251, -8.39], [-8.785, 2.511, -8.419], [-2.049, 6.292, -8.427], [-4.281, 2.468, -8.379], [-10.865, -1.255, -5.757], [-6.519, -1.255, -5.757], [-8.692, 2.509, -5.757], [-2.173, 6.273, -5.757], [-4.346, 2.509, -5.757], [-8.692, 0.0, -4.877], [-4.346, 0.0, -4.877], [-6.519, 3.764, -4.877], [0.0, 0.0, -4.877], [-2.173, 3.764, -4.877], [-8.692, 0.0, -2.212], [-4.346, 0.0, -2.212], [-6.519, 3.764, -2.212], [0.0, 0.0, -2.212], [-2.173, 3.764, -2.212], [-10.865, -1.255, -1.332], [-6.519, -1.255, -1.332], [-8.692, 2.509, -1.332], [-2.173, 6.273, -1.332], [-4.346, 2.509, -1.332], [-10.865, -1.255, 1.332], [-6.519, -1.255, 1.332], [-8.692, 2.509, 1.332], [-2.173, 6.273, 1.332], [-4.346, 2.509, 1.332], [-8.692, 0.0, 2.212], [-4.346, 0.0, 2.212], [-6.519, 3.764, 2.212], [0.0, 0.0, 2.212], [-2.173, 3.764, 2.212], [-8.692, 0.0, 4.877], [-4.346, 0.0, 4.877], [-6.519, 3.764, 4.877], [0.0, 0.0, 4.877], [-2.173, 3.764, 4.877], [-10.865, -1.255, 5.757], [-6.519, -1.255, 5.757], [-8.692, 2.509, 5.757], [-2.173, 6.273, 5.757], [-4.346, 2.509, 5.757], [-10.711, -1.055, 8.347], [-6.391, -1.318, 8.459], [-8.834, 2.496, 8.597], [-2.446, 6.412, 8.313], [-4.217, 2.429, 8.596], [-0.319, 0.218, 8.909], [-2.052, 3.961, 9.087], [-8.457, -0.132, 9.499], [-6.475, 3.688, 9.272], [-4.309, -0.691, 10.41], [-1.071, 0.648, 11.472], [-3.703, 2.29, 11.701], [-1.574, 4.392, 11.758], [-9.711, 2.498, 11.624], [-8.521, -0.16, 12.259], [-6.616, 3.246, 12.028], [-6.115, -1.616, 13.074], [-0.13, 2.489, 13.518], [-2.179, 6.487, 13.674], [-3.146, 1.599, 14.676], [-10.149, 3.482, 14.809], [-8.32, -2.14, 16.609], [-4.741, -0.169, 16.681], [-1.232, 1.366, 17.128], [-7.524, 1.83, 14.542], [-4.336, 3.77, 16.273], [0.16, 5.116, 16.93], [-6.368, 5.577, 20.077], [-3.633, 8.849, 20.317], [-10.362, 3.382, 20.522], [-7.103, 1.996, 18.61], [-2.621, 5.063, 19.487], [-9.817, -0.433, 20.032], [-4.365, 6.412, 23.663], [-0.513, 6.874, 24.414], [-8.647, 6.148, 23.894], [-4.497, 2.371, 25.987], [-1.595, 3.255, 22.93], [-7.059, 2.274, 22.605]]}}], "notes_on_the_results": {"why_null": "Values of electron_barrier_eV, hole_barrier_eV, barrier_standard_error_eV, barrier_standard_error_is and rough_electron_barrier_at_the_opposite_face_eV that aren't known to be sound are left out.", "notes": ["in cells 1 and 2 the two interfaces together are rich in the semiconductor's anions, as the search could choose among a face's endings and add atoms; a real contact with fewer to draw on could have another barrier", "in cell 1 none of the contact's atoms is clear of the semiconductor's, so the Fermi level is the reacted layer's, which needn't be a metal", "a thin film of so reactive a metal may not keep the strain whose energy is taken out of the interface energy, and that strain energy is worth under 0.01 J/m², or under 1% of the interface energy", "in all of its cells the two crystals have mixed, so the interface isn't abrupt: the barrier there is that of the mixed layer found, and not of the contact's own crystal and face, and the interface energy includes the heat of that reaction, as far as this thin cell and short search let it go", "the search could add or remove atoms at the chemical potentials given, as if from a reservoir, and the interface energy includes what that gained; had the two crystals been their only source, with pure elements left over, the same cells would give −3.31 J/m², or less if those elements reacted in turn", "in cells 1 and 2 the thin contact has sheared, changed its structure or lost its order, as most atoms in its middle have left its crystal's sites, and the interface energy includes what that gained", "the learned potential has this contact's own cell up to 8% from r²SCAN's, so its choice of cells is less sure", "the calculated gap is 0.2 to 0.4 eV narrower than the measured one", "the learned potential has no spin; in r²SCAN the moments were started parallel, and some may have turned over; no other start was tried, though another order may lie lower, and the real crystal may be antiferromagnetic or nonmagnetic"]}, "run_times": ["structure search with the learned potential PET-MAD, 2 runs (62 to 106 atoms): 356 to 511 s each on 16 vCPUs (AMD EPYC).", "r²SCAN relaxation in our DFT code, 2 runs (62 to 106 atoms): 375 to 2,805 s each on 16 vCPUs (AMD EPYC).", "r²SCAN single point in our DFT code (62 atoms): 1,850 s on 16 vCPUs (AMD EPYC).", "r²SCAN single point in our DFT code (106 atoms): 844 s on 60 vCPUs (AMD EPYC).", "r²SCAN relaxation of the bulk contact, strained and unstrained, in our DFT code, 2 runs (1 atoms): 35 to 44 s each on 4 vCPUs (AMD EPYC)."]}